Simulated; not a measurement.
{"material": "amorphous La₀.₈Ti₀.₂O₁.₆ on InGaAs₂", "family": "amorphous insulators on silicon, germanium and other cubic channels", "design": {"channel": "InGaAs2", "host": "La", "guest": "Ti", "share": 0.2, "nitrogen": 0}, "what": "one cell of amorphous La₀.₈Ti₀.₂O₁.₆", "formula": "La28Ti7O56", "method": "Quenched from the melt with the learned potential PET-MAD, which also gave the vibrations, and relaxed with its cell in r²SCAN (our DFT code). The gap with vibrations is from one snapshot, so its difference from the gap at rest is noisy. A gap is at Γ. It passes over one filled level for every 20 anions, and up to as many empty ones that are spread over fewer than ten atoms. The optical permittivity is from r²SCAN in VASP.", "check_against_measurements": {"summary": "This method failed its check, against internal photoemission from one group on 12 channels and photoemission from seven groups on silicon. Between channels, a change in the insulator's conduction edge over the channel's valence edge was 0.68 eV off (root mean square), where 0.5 was allowed and predicting no change gives 0.70. A change of insulator was 0.69 eV off for electrons, against 0.64, and 0.87 for holes, against 0.92. Without silica, both were about twice as far off as predicting no change. Against internal photoemission, the conduction edges of insulators other than silica lay 0.5 eV too low on silicon, on average, and 0.5 eV too high on germanium. Barriers for holes were 0.7 eV too high on average, and Al₂O₃'s and HfO₂'s on silicon 0.9 to 2.3 eV too high. Nine of the alloy channels weren't compared, SiGe among them. The channel's gap, which the barrier for electrons subtracts, is unchecked, as are the density, the permittivity and the bonds.", "properties": {}}, "caveats": ["By our own rule, a cell is partly crystallised if its cations' strongest Bragg peak is over half a perfect crystal's. Glassy ones have 0.15 to 0.4 of it, and some lie between.", "The hybrid's gaps of these glasses can miss those of real films by about 2 eV either way. Silica's is 9.9 eV against a measured 8.9 (Afanas'ev and Stesmans, 2000)."], "quench_ps": 14.1, "partly_crystallised": false, "density_g_cm3": 5.731, "optical_permittivity_zz": 4.265, "gap_ev": {"r2scan": 3.978, "hse06": 5.034, "dielectric_dependent_pbe0": 5.646, "dielectric_dependent_pbe0_with_vibrations": 5.655}, "cations": {"La": {"anions_around": 6.679, "median_bond_angstrom": 2.487}, "Ti": {"anions_around": 4.714, "median_bond_angstrom": 1.842}}, "largest_force_left_ev_angstrom": 0.029, "structure_from_learned_potential": {"lattice_angstrom": [[11.398, 0.0, 0.0], [0.0, 11.398, 0.0], [0.0, 0.0, 11.398]], "sites_fractional": [["O", 0.3704, 0.1211, 0.6824], ["La", 0.1726, 0.8905, 0.3706], ["O", 0.1391, 0.087, 0.2584], ["O", 0.9724, 0.7039, 0.7196], ["La", 0.628, 0.5475, 0.6801], ["Ti", 0.7773, 0.4319, 0.1497], ["O", 0.3289, 0.4858, 0.4535], ["O", 0.6144, 0.3586, 0.4975], ["La", 0.4625, 0.3517, 0.0639], ["O", 0.4621, 0.8324, 0.0044], ["La", 0.3654, 0.3301, 0.6139], ["La", 0.3031, 0.5274, 0.8527], ["O", 0.6775, 0.0656, 0.2471], ["O", 0.6529, 0.111, 0.516], ["Ti", 0.4824, 0.807, 0.8482], ["La", 0.8767, 0.733, 0.5343], ["O", 0.1052, 0.4529, 0.9329], ["La", 0.8263, 0.4119, 0.4234], ["O", 0.9271, 0.2269, 0.3656], ["O", 0.7389, 0.5828, 0.5042], ["O", 0.3449, 0.2291, 0.2051], ["O", 0.1719, 0.3091, 0.3638], ["La", 0.3338, 0.6686, 0.569], ["O", 0.0026, 0.756, 0.3757], ["O", 0.2301, 0.8728, 0.1715], ["La", 0.8195, 0.7437, 0.8534], ["La", 0.8998, 0.0384, 0.7467], ["O", 0.9684, 0.899, 0.8871], ["O", 0.4292, 0.5094, 0.6881], ["Ti", 0.6747, 0.2502, 0.5957], ["O", 0.1685, 0.685, 0.9521], ["La", 0.1652, 0.2175, 0.8697], ["La", 0.5148, 0.1311, 0.8385], ["O", 0.7487, 0.8527, 0.428], ["La", 0.5716, 0.5844, 0.3672], ["O", 0.1842, 0.6082, 0.6969], ["O", 0.7109, 0.3405, 0.257], ["La", 0.1397, 0.8017, 0.7801], ["O", 0.7401, 0.8131, 0.0454], ["O", 0.3522, 0.7456, 0.7864], ["O", 0.1344, 0.0382, 0.7336], ["O", 0.826, 0.2876, 0.6007], ["Ti", 0.3279, 0.3896, 0.3245], ["La", 0.0171, 0.4903, 0.7148], ["O", 0.2522, 0.8726, 0.5883], ["O", 0.6613, 0.4412, 0.0301], ["O", 0.6068, 0.2918, 0.7365], ["O", 0.4947, 0.6947, 0.2279], ["O", 0.5329, 0.7058, 0.5495], ["La", 0.803, 0.3196, 0.8731], ["O", 0.2, 0.0949, 0.4929], ["La", 0.0412, 0.2243, 0.5398], ["La", 0.8815, 0.7352, 0.1958], ["O", 0.2542, 0.7085, 0.3708], ["O", 0.3636, 0.3161, 0.8865], ["O", 0.7276, 0.5894, 0.2156], ["O", 0.5295, 0.9357, 0.7687], ["O", 0.2627, 0.0478, 0.9697], ["O", 0.1748, 0.3344, 0.6764], ["La", 0.1066, 0.5582, 0.3565], ["La", 0.0346, 0.2778, 0.1946], ["O", 0.2501, 0.4772, 0.2143], ["O", 0.3661, 0.0251, 0.3299], ["La", 0.5602, 0.2087, 0.3282], ["La", 0.5993, 0.6534, 0.0578], ["La", 0.3874, 0.0057, 0.1151], ["La", 0.6097, 0.898, 0.5678], ["O", 0.8068, 0.5124, 0.779], ["La", 0.3048, 0.6829, 0.1534], ["O", 0.384, 0.2511, 0.4278], ["O", 0.9492, 0.038, 0.5472], ["O", 0.0443, 0.1624, 0.0257], ["La", 0.8416, 0.0306, 0.37], ["O", 0.741, 0.1132, 0.8715], ["O", 0.9297, 0.4647, 0.2511], ["Ti", 0.268, 0.1523, 0.3353], ["O", 0.4173, 0.5536, 0.0175], ["O", 0.7714, 0.858, 0.6799], ["O", 0.9051, 0.9466, 0.1836], ["O", 0.9692, 0.2371, 0.7806], ["O", 0.91, 0.629, 0.0044], ["La", 0.7372, 0.0167, 0.0647], ["O", 0.6015, 0.6949, 0.8378], ["La", 0.0819, 0.9743, 0.0608], ["O", 0.9894, 0.5008, 0.5158], ["O", 0.0798, 0.6447, 0.1659], ["Ti", 0.2516, 0.0293, 0.6286], ["O", 0.8712, 0.3345, 0.0631], ["O", 0.5362, 0.1415, 0.0383], ["Ti", 0.0609, 0.5862, 0.0172], ["O", 0.4815, 0.4133, 0.2708]]}, "structure_after_r2scan": {"lattice_angstrom": [[11.494, -0.118, -0.201], [-0.118, 11.023, -0.214], [-0.201, -0.214, 11.719]], "sites_fractional": [["O", 0.358, 0.1258, 0.6979], ["La", 0.1739, 0.8884, 0.3668], ["O", 0.1471, 0.0802, 0.2518], ["O", 0.978, 0.7047, 0.7078], ["La", 0.6313, 0.5433, 0.6613], ["Ti", 0.7628, 0.4289, 0.1572], ["O", 0.2851, 0.4806, 0.4705], ["O", 0.6222, 0.3596, 0.5133], ["La", 0.4647, 0.3548, 0.0819], ["O", 0.5286, 0.8858, 0.9778], ["La", 0.3511, 0.3267, 0.6118], ["La", 0.314, 0.5304, 0.8554], ["O", 0.6688, 0.0506, 0.2399], ["O", 0.6317, 0.1045, 0.5075], ["Ti", 0.5022, 0.819, 0.8342], ["La", 0.8865, 0.7636, 0.5345], ["O", 0.1262, 0.4434, 0.9318], ["La", 0.8129, 0.4033, 0.4271], ["O", 0.9178, 0.2172, 0.3564], ["O", 0.7515, 0.593, 0.4999], ["O", 0.3479, 0.2537, 0.2213], ["O", 0.1636, 0.2906, 0.3723], ["La", 0.3322, 0.6642, 0.5753], ["O", 0.0019, 0.7558, 0.3701], ["O", 0.2358, 0.8588, 0.1764], ["La", 0.8311, 0.7354, 0.8452], ["La", 0.9028, 0.0454, 0.7468], ["O", 0.978, 0.9045, 0.8806], ["O", 0.4321, 0.507, 0.6883], ["Ti", 0.6716, 0.2397, 0.6002], ["O", 0.1744, 0.6901, 0.9559], ["La", 0.1681, 0.2187, 0.8738], ["La", 0.505, 0.1359, 0.8521], ["O", 0.726, 0.8355, 0.416], ["La", 0.6002, 0.6606, 0.3542], ["O", 0.1889, 0.6044, 0.7067], ["O", 0.6743, 0.3516, 0.2555], ["La", 0.148, 0.8064, 0.7885], ["O", 0.7617, 0.7995, 0.0304], ["O", 0.3621, 0.7496, 0.8064], ["O", 0.1231, 0.0446, 0.7239], ["O", 0.8253, 0.2567, 0.5942], ["Ti", 0.3294, 0.4045, 0.3356], ["La", 0.0171, 0.4814, 0.7134], ["O", 0.2486, 0.8674, 0.6006], ["O", 0.6575, 0.4438, 0.0295], ["O", 0.6123, 0.2795, 0.7402], ["O", 0.4973, 0.7534, 0.1988], ["O", 0.5293, 0.7075, 0.5425], ["La", 0.7968, 0.3249, 0.8844], ["O", 0.2117, 0.0894, 0.4895], ["La", 0.0403, 0.218, 0.5246], ["La", 0.8947, 0.7242, 0.1789], ["O", 0.255, 0.7054, 0.3802], ["O", 0.3709, 0.3126, 0.9007], ["O", 0.7244, 0.6061, 0.2002], ["O", 0.5222, 0.9455, 0.7441], ["O", 0.2655, 0.0207, 0.9708], ["O", 0.167, 0.3226, 0.6801], ["La", 0.0941, 0.5517, 0.3677], ["La", 0.03, 0.2774, 0.198], ["O", 0.218, 0.4614, 0.2331], ["O", 0.3819, 0.0382, 0.3221], ["La", 0.5502, 0.1857, 0.3308], ["La", 0.5984, 0.6656, 0.0456], ["La", 0.3993, 0.9757, 0.117], ["La", 0.6116, 0.9038, 0.5718], ["O", 0.8039, 0.5092, 0.7688], ["La", 0.3093, 0.6585, 0.1807], ["O", 0.3902, 0.2689, 0.429], ["O", 0.9421, 0.0052, 0.5326], ["O", 0.0641, 0.1691, 0.0331], ["La", 0.8351, 0.017, 0.3548], ["O", 0.7425, 0.1091, 0.8797], ["O", 0.9069, 0.4696, 0.2595], ["Ti", 0.2673, 0.1593, 0.3326], ["O", 0.4146, 0.5577, 0.0295], ["O", 0.7756, 0.8651, 0.6806], ["O", 0.909, 0.9453, 0.18], ["O", 0.9616, 0.2497, 0.8], ["O", 0.9262, 0.6128, 0.9846], ["La", 0.7266, 0.0092, 0.0555], ["O", 0.6101, 0.6975, 0.8244], ["La", 0.0907, 0.9703, 0.0628], ["O", 0.9954, 0.452, 0.5166], ["O", 0.0827, 0.6294, 0.1625], ["Ti", 0.244, 0.0301, 0.6308], ["O", 0.8508, 0.3161, 0.0812], ["O", 0.5269, 0.1495, 0.0501], ["Ti", 0.0757, 0.5798, 0.012], ["O", 0.4495, 0.4952, 0.2843]]}, "run_times": ["r²SCAN and HSE06 on the channel's crystal in our DFT code (8 atoms): 279 s on 16 vCPUs (AMD EPYC).", "melt, quench and vibrations of the glass with PET-MAD, 6 runs (91 atoms): 893 to 1,368 s each on 4 vCPUs (AMD EPYC, Intel Xeon).", "r²SCAN relaxation of the glass in our DFT code, 6 runs (91 atoms): 183 to 804 s each on 16 vCPUs (AMD EPYC, Intel Xeon).", "levels of the glass in our DFT code, once with HSE06 and twice with dielectric-dependent PBE0, 6 runs (91 atoms): 216 to 385 s each on 16 vCPUs (AMD EPYC).", "melt and quench of the insulator on the channel with PET-MAD, 10 runs (230 atoms): 538 to 1,530 s each on 16 vCPUs (AMD EPYC, Intel Xeon).", "r²SCAN relaxation of the stack in our DFT code, 10 runs (230 atoms): 314 to 923 s each on 16 vCPUs (AMD EPYC)."]}